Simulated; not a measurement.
{"material": "amorphous Ga₂O₃ on GaN", "family": "amorphous insulators on GaN and silicon carbide", "design": {"channel": "GaN", "host": "Ga", "guest": null, "share": 0.1, "nitrogen": 0}, "what": "one cell of amorphous Ga₂O₃", "formula": "Ga50O75", "method": "Quenched from the melt with the learned potential PET-MAD, which also gave the vibrations, and relaxed with its cell in r²SCAN (our DFT code). The gap with vibrations is from one snapshot, so its difference from the gap at rest is noisy. A gap is at Γ. It passes over one filled level for every 20 anions, and up to as many empty ones that are spread over fewer than ten atoms. The optical permittivity is from r²SCAN in VASP.", "check_against_measurements": {"summary": "Barriers for holes were compared with 18 photoemission values from three groups, mostly of simple oxides on GaN. A change of insulator within one group's values was 0.63 eV off, against 1.03 eV for predicting no change, but among the metal oxides alone it was hardly better than predicting no change. Barriers for electrons failed the same check (1.6 eV off, no better than no change), and oxynitrides, the interface's own dipole and the other properties are unchecked.", "properties": {"barrier for holes": {"bar": "missed, with an error in a change of 0.63 eV, where 0.5 was allowed and predicting no change gives 1.03", "least_change_taken_as_resolved": "0.65 eV"}}, "failed": {"barrier for electrons": "an error in a change of 1.63 eV, against a bar of 0.50 and 1.60 for predicting no change"}}, "caveats": ["The hybrid's gaps of these glasses can miss those of real films by about 2 eV either way. Silica's is 9.9 eV against a measured 8.9 (Afanas'ev and Stesmans, 2000), and MgO's barriers on GaN are 2.3 eV for holes and 0.1 for electrons, against a measured 1.2 and 2.8 (Supardan and colleagues, 2019)."], "caution": "Some of these results are doubtful; see the notes after them.", "quench_ps": 14.7, "partly_crystallised": false, "density_g_cm3": 5.002, "optical_permittivity_zz": 3.412, "gap_ev": {"r2scan": 2.755, "hse06": 3.893, "dielectric_dependent_pbe0": 5.057, "dielectric_dependent_pbe0_with_vibrations": 4.755}, "cations": {"Ga": {"anions_around": 4.52, "median_bond_angstrom": 1.891}}, "largest_force_left_ev_angstrom": 0.044, "structure_from_learned_potential": {"lattice_angstrom": [[11.593, 0.0, 0.0], [0.0, 11.593, 0.0], [0.0, 0.0, 11.593]], "sites_fractional": [["Ga", 0.4631, 0.9856, 0.0051], ["O", 0.3582, 0.4779, 0.0476], ["O", 0.7015, 0.4565, 0.6635], ["O", 0.3356, 0.0635, 0.9528], ["Ga", 0.3511, 0.7025, 0.541], ["O", 0.4551, 0.0381, 0.1589], ["O", 0.0502, 0.4584, 0.7801], ["Ga", 0.1265, 0.6486, 0.1145], ["O", 0.7305, 0.0121, 0.1635], ["Ga", 0.6043, 0.2732, 0.2898], ["Ga", 0.6982, 0.8965, 0.0437], ["O", 0.2134, 0.3892, 0.6565], ["O", 0.0959, 0.5107, 0.0433], ["Ga", 0.1318, 0.3175, 0.8024], ["O", 0.9892, 0.7271, 0.1342], ["Ga", 0.3085, 0.032, 0.2224], ["O", 0.886, 0.1108, 0.8611], ["O", 0.7749, 0.9313, 0.4935], ["O", 0.5634, 0.3655, 0.158], ["O", 0.4755, 0.934, 0.7643], ["O", 0.4062, 0.6911, 0.1835], ["Ga", 0.3404, 0.8487, 0.7369], ["O", 0.2713, 0.3347, 0.8857], ["Ga", 0.4009, 0.3904, 0.1878], ["O", 0.8683, 0.4083, 0.9444], ["Ga", 0.8972, 0.1261, 0.4888], ["O", 0.4333, 0.2617, 0.2926], ["O", 0.8539, 0.8861, 0.9971], ["Ga", 0.7455, 0.6279, 0.6604], ["O", 0.3613, 0.692, 0.7071], ["Ga", 0.5902, 0.9935, 0.2398], ["Ga", 0.8497, 0.9127, 0.6613], ["O", 0.3785, 0.1889, 0.7321], ["Ga", 0.1247, 0.5257, 0.6546], ["Ga", 0.0889, 0.6308, 0.4212], ["O", 0.6379, 0.4474, 0.928], ["Ga", 0.3633, 0.2024, 0.8935], ["Ga", 0.35, 0.2108, 0.4163], ["O", 0.6139, 0.008, 0.9571], ["O", 0.2394, 0.6215, 0.4676], ["Ga", 0.4604, 0.448, 0.9233], ["Ga", 0.9538, 0.1778, 0.7109], ["Ga", 0.3157, 0.6359, 0.309], ["O", 0.2281, 0.7141, 0.0154], ["O", 0.0507, 0.5, 0.5111], ["Ga", 0.4257, 0.9352, 0.4608], ["O", 0.0996, 0.1749, 0.7589], ["Ga", 0.2324, 0.882, 0.987], ["O", 0.2448, 0.3391, 0.1657], ["Ga", 0.8661, 0.3467, 0.3081], ["O", 0.9139, 0.1628, 0.3417], ["O", 0.8384, 0.2953, 0.7319], ["O", 0.9976, 0.6695, 0.8988], ["O", 0.9849, 0.7483, 0.4091], ["Ga", 0.7652, 0.4231, 0.8156], ["O", 0.0865, 0.964, 0.9883], ["Ga", 0.7683, 0.3255, 0.5891], ["O", 0.8206, 0.3937, 0.4566], ["Ga", 0.4861, 0.5935, 0.7059], ["O", 0.7738, 0.6454, 0.0538], ["O", 0.7436, 0.2183, 0.9772], ["O", 0.8171, 0.5052, 0.2712], ["Ga", 0.0755, 0.7643, 0.7832], ["O", 0.1174, 0.6792, 0.6626], ["Ga", 0.9527, 0.8146, 0.2639], ["O", 0.6178, 0.1188, 0.3413], ["Ga", 0.8144, 0.7689, 0.4592], ["Ga", 0.842, 0.1117, 0.2091], ["O", 0.4944, 0.6142, 0.9259], ["O", 0.0257, 0.3618, 0.3108], ["O", 0.3392, 0.0501, 0.3828], ["O", 0.7249, 0.9556, 0.7538], ["O", 0.3806, 0.4889, 0.3161], ["O", 0.8442, 0.7579, 0.6223], ["O", 0.223, 0.9207, 0.1502], ["O", 0.2002, 0.2674, 0.4124], ["O", 0.3361, 0.8662, 0.5732], ["O", 0.6153, 0.1729, 0.7615], ["O", 0.4142, 0.3124, 0.5259], ["O", 0.6028, 0.3949, 0.402], ["O", 0.1604, 0.6291, 0.2674], ["Ga", 0.7555, 0.6377, 0.2105], ["Ga", 0.7139, 0.5106, 0.3983], ["O", 0.9706, 0.9644, 0.2378], ["Ga", 0.071, 0.3465, 0.4733], ["Ga", 0.9563, 0.9746, 0.9035], ["Ga", 0.4599, 0.4473, 0.4466], ["O", 0.9805, 0.2504, 0.5557], ["O", 0.7599, 0.2652, 0.2203], ["O", 0.6543, 0.7849, 0.9256], ["Ga", 0.6124, 0.8478, 0.788], ["Ga", 0.1425, 0.2675, 0.2604], ["O", 0.7464, 0.1727, 0.5361], ["O", 0.8006, 0.7712, 0.2915], ["O", 0.4605, 0.569, 0.5472], ["O", 0.4829, 0.2861, 0.9567], ["O", 0.5178, 0.0407, 0.5507], ["O", 0.7333, 0.6314, 0.4965], ["O", 0.1761, 0.1246, 0.2085], ["O", 0.4459, 0.4492, 0.7609], ["O", 0.7796, 0.5914, 0.8181], ["Ga", 0.3906, 0.6903, 0.0274], ["Ga", 0.5029, 0.0867, 0.7017], ["O", 0.0682, 0.3068, 0.9602], ["O", 0.2081, 0.8544, 0.8222], ["Ga", 0.0752, 0.0235, 0.1364], ["O", 0.9324, 0.0438, 0.6192], ["Ga", 0.6297, 0.3126, 0.0249], ["O", 0.6044, 0.7032, 0.7059], ["Ga", 0.5289, 0.754, 0.2767], ["Ga", 0.9932, 0.5038, 0.9201], ["Ga", 0.6629, 0.6229, 0.9313], ["Ga", 0.9144, 0.2485, 0.9788], ["O", 0.5544, 0.8999, 0.3685], ["O", 0.3958, 0.8453, 0.9733], ["O", 0.9665, 0.8797, 0.7788], ["O", 0.6187, 0.6222, 0.2884], ["O", 0.4027, 0.7509, 0.3904], ["Ga", 0.203, 0.3922, 0.0244], ["O", 0.9531, 0.1463, 0.0985], ["Ga", 0.3629, 0.3397, 0.6746], ["O", 0.5908, 0.8445, 0.1528], ["Ga", 0.7125, 0.1029, 0.8594], ["Ga", 0.8975, 0.7345, 0.0014], ["Ga", 0.6616, 0.0473, 0.4792]]}, "structure_after_r2scan": {"lattice_angstrom": [[11.743, 0.089, 0.234], [0.089, 11.148, -0.056], [0.234, -0.056, 11.889]], "sites_fractional": [["Ga", 0.4623, 0.9839, 0.0133], ["O", 0.359, 0.4856, 0.0454], ["O", 0.6986, 0.4609, 0.6631], ["O", 0.3359, 0.0636, 0.9604], ["Ga", 0.3408, 0.7034, 0.5466], ["O", 0.45, 0.038, 0.1637], ["O", 0.0486, 0.4534, 0.7779], ["Ga", 0.1258, 0.6473, 0.1197], ["O", 0.7268, 0.016, 0.1597], ["Ga", 0.6054, 0.281, 0.2808], ["Ga", 0.6978, 0.8992, 0.0427], ["O", 0.2225, 0.3893, 0.664], ["O", 0.095, 0.5052, 0.0498], ["Ga", 0.139, 0.3116, 0.7998], ["O", 0.9864, 0.7244, 0.1351], ["Ga", 0.3036, 0.0288, 0.2279], ["O", 0.8932, 0.1129, 0.8589], ["O", 0.7837, 0.9501, 0.4611], ["O", 0.5603, 0.3673, 0.1509], ["O", 0.4791, 0.9344, 0.7668], ["O", 0.4015, 0.7, 0.1895], ["Ga", 0.3454, 0.8515, 0.7385], ["O", 0.2727, 0.3334, 0.8859], ["Ga", 0.3997, 0.3959, 0.1853], ["O", 0.8683, 0.4053, 0.9397], ["Ga", 0.8797, 0.1008, 0.486], ["O", 0.4311, 0.2707, 0.2937], ["O", 0.8548, 0.8865, 0.9981], ["Ga", 0.7456, 0.6296, 0.6577], ["O", 0.3644, 0.6892, 0.7069], ["Ga", 0.587, 0.9958, 0.2368], ["Ga", 0.8658, 0.9025, 0.6901], ["O", 0.385, 0.1865, 0.7325], ["Ga", 0.1242, 0.5216, 0.6552], ["Ga", 0.0841, 0.6303, 0.4205], ["O", 0.6441, 0.4436, 0.9202], ["Ga", 0.37, 0.1994, 0.89], ["Ga", 0.3465, 0.2136, 0.4138], ["O", 0.6093, 0.0106, 0.9595], ["O", 0.2317, 0.6345, 0.4642], ["Ga", 0.464, 0.4511, 0.9166], ["Ga", 0.9591, 0.1755, 0.6998], ["Ga", 0.3088, 0.6485, 0.3128], ["O", 0.2289, 0.7101, 0.0206], ["O", 0.0518, 0.4994, 0.5169], ["Ga", 0.423, 0.9304, 0.4599], ["O", 0.1022, 0.1697, 0.7453], ["Ga", 0.2385, 0.883, 0.9901], ["O", 0.2492, 0.3382, 0.1604], ["Ga", 0.8626, 0.3397, 0.3132], ["O", 0.8962, 0.1631, 0.3449], ["O", 0.8396, 0.2955, 0.7232], ["O", 0.0048, 0.663, 0.9055], ["O", 0.9777, 0.7504, 0.4062], ["Ga", 0.7731, 0.4238, 0.811], ["O", 0.0908, 0.9657, 0.993], ["Ga", 0.7656, 0.3245, 0.5875], ["O", 0.8189, 0.3978, 0.4587], ["Ga", 0.4923, 0.5915, 0.6919], ["O", 0.7737, 0.641, 0.0547], ["O", 0.7419, 0.2118, 0.9757], ["O", 0.8188, 0.5065, 0.275], ["Ga", 0.0906, 0.7581, 0.7981], ["O", 0.1276, 0.6805, 0.67], ["Ga", 0.9458, 0.8131, 0.2632], ["O", 0.6094, 0.1254, 0.3363], ["Ga", 0.8123, 0.7792, 0.4573], ["Ga", 0.8419, 0.1082, 0.2088], ["O", 0.5015, 0.6146, 0.9336], ["O", 0.0215, 0.3639, 0.3141], ["O", 0.3366, 0.0476, 0.3831], ["O", 0.7311, 0.9513, 0.765], ["O", 0.3772, 0.4965, 0.3144], ["O", 0.8423, 0.7629, 0.6173], ["O", 0.2205, 0.9191, 0.1515], ["O", 0.2002, 0.2796, 0.4108], ["O", 0.3342, 0.8723, 0.5815], ["O", 0.6185, 0.1727, 0.7615], ["O", 0.4135, 0.3103, 0.5218], ["O", 0.6031, 0.3983, 0.3972], ["O", 0.157, 0.6319, 0.2696], ["Ga", 0.753, 0.6365, 0.2091], ["Ga", 0.7133, 0.5168, 0.3997], ["O", 0.9644, 0.9675, 0.2331], ["Ga", 0.0571, 0.3409, 0.4693], ["Ga", 0.9625, 0.9785, 0.9149], ["Ga", 0.457, 0.4466, 0.4361], ["O", 0.9741, 0.2339, 0.546], ["O", 0.7599, 0.2695, 0.2172], ["O", 0.6584, 0.785, 0.9276], ["Ga", 0.6117, 0.8466, 0.7968], ["Ga", 0.148, 0.2789, 0.2637], ["O", 0.7357, 0.1712, 0.5361], ["O", 0.7968, 0.7717, 0.2908], ["O", 0.4542, 0.5689, 0.5413], ["O", 0.4832, 0.2865, 0.9542], ["O", 0.5177, 0.0353, 0.5494], ["O", 0.7263, 0.6426, 0.4969], ["O", 0.17, 0.1248, 0.2201], ["O", 0.4522, 0.448, 0.7576], ["O", 0.7836, 0.5952, 0.8127], ["Ga", 0.3888, 0.6803, 0.0364], ["Ga", 0.5123, 0.0856, 0.6971], ["O", 0.0678, 0.3078, 0.9531], ["O", 0.2168, 0.8539, 0.8306], ["Ga", 0.0767, 0.0258, 0.139], ["O", 0.9255, 0.0331, 0.6209], ["Ga", 0.6268, 0.311, 0.0187], ["O", 0.605, 0.7048, 0.7065], ["Ga", 0.526, 0.7546, 0.276], ["Ga", 0.002, 0.4892, 0.9246], ["Ga", 0.6682, 0.6194, 0.933], ["Ga", 0.9119, 0.2442, 0.9751], ["O", 0.5572, 0.9011, 0.366], ["O", 0.3985, 0.8403, 0.9799], ["O", 0.9788, 0.8763, 0.7925], ["O", 0.6162, 0.6202, 0.2882], ["O", 0.3981, 0.762, 0.3957], ["Ga", 0.2062, 0.3887, 0.023], ["O", 0.9514, 0.1469, 0.0954], ["Ga", 0.3702, 0.3398, 0.671], ["O", 0.5909, 0.8423, 0.151], ["Ga", 0.713, 0.1011, 0.8574], ["Ga", 0.9001, 0.7294, 0.0059], ["Ga", 0.6531, 0.0505, 0.466]]}, "notes_on_the_results": {"known_limit": "Against 12 measured cases on GaN and SiC, ten of this method's conduction edges were within about 0.8 eV, as often high as low. MgO's was about 3 eV too low, and that of an oxide of Al and Ti 1.5 eV too high. So a change in the barrier for electrons between insulators was no better than predicting none. "}, "run_times": ["r²SCAN and HSE06 on the channel's crystal in our DFT code (4 atoms): 11 s on 16 vCPUs (Intel Xeon).", "melt, quench and vibrations of the glass with PET-MAD, 6 runs (125 atoms): 2,142 to 2,286 s each on 4 vCPUs (AMD EPYC).", "r²SCAN relaxation of the glass in our DFT code, 6 runs (125 atoms): 135 to 645 s each on 16 vCPUs (AMD EPYC, Intel Xeon).", "levels of the glass in our DFT code, once with HSE06 and twice with dielectric-dependent PBE0, 6 runs (125 atoms): 434 to 827 s each on 16 vCPUs (AMD EPYC).", "melt and quench of the insulator on the channel with PET-MAD, 10 runs (307 atoms): 1,399 to 2,267 s each on 16 vCPUs (AMD EPYC).", "r²SCAN relaxation of the stack in our DFT code, 10 runs (397 atoms): 241 to 685 s each on 16 vCPUs (AMD EPYC, Intel Xeon)."]}